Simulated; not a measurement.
{"formula": "NH4Ni(HCO2)Cl2", "space_group": "C2/c", "property": "infrared spectrum", "method": {"name": "r²SCAN+U+rVV10 (U = 2.4 eV on Ni), from the harmonic vibrations at Γ and the Born charges, with those charges from Berry phases, and with the electronic permittivity in HSE06", "program": "dft", "known_error": "In our tests of r²SCAN on 200 measured infrared and Raman lines of 41 crystals, half of the frequencies were within 1.6% and nine in ten within 7%, soft ones worst, but no intensity was compared with a measurement; none of those tests was on a magnet."}, "notes": ["In our tests HSE06's electronic permittivity was 5% below the measured one in MnO, and 7 to 25% below PBEsol+U's in four oxides.", "By symmetry, the optical modes are 15Ag + 18Bg, seen in Raman spectra alone; and 17Au + 19Bu, seen in infrared spectra alone.", "Only a few kinds of bond are examined in naming a mode's motion, so it may also stretch others.", "The lines are at their harmonic, transverse frequencies. Stability away from Γ wasn't calculated. Intensities are areas, averaged over directions and for a mole of the formula as it's written. A relative one has the largest as 100, and is null where symmetry forbids the line. Brackets give the direction of the field that is absorbed. Only the main shares of the kinetic energy are given.", "Harmonic stretches of bonds to H lie several per cent above the real ones.", "The remaining notes are on the crystal's structure and ground state.", "In our tests on oxides of divalent Mn or Ni, the gap in r²SCAN with a U was mostly too narrow, by up to 1.8 eV.", "r²SCAN+U+rVV10 can choose the wrong magnetic order, or give one to a crystal that really has none."], "caution": "Some of these results are doubtful; see the notes after them.", "values": {"infrared_active_lines": 36, "strongest_line_cm-1": 3096, "its_intensity_km_per_mol": 1947, "total_intensity_km_per_mol": 7785, "highest_polar_longitudinal_frequency_cm-1": 3422, "lines": [{"frequency_cm-1": 17, "symmetry": "Bg", "relative_intensity": null, "raman_active": true, "kinetic_energy": "Cl 49%, O 30%"}, {"frequency_cm-1": 101, "symmetry": "Au (∥ b)", "relative_intensity": 0, "raman_active": false, "kinetic_energy": "O 42%, Ni 36%, Cl 19%"}, {"frequency_cm-1": 108, "symmetry": "Bu (⊥ b)", "relative_intensity": 0, "raman_active": false, "kinetic_energy": "Cl 39%, O 17%"}, {"frequency_cm-1": 112, "symmetry": "Bg", "relative_intensity": null, "raman_active": true, "kinetic_energy": "N 34%, O 20%, C 16%"}, {"frequency_cm-1": 118, "symmetry": "Bu (⊥ b)", "relative_intensity": 1, "raman_active": false, "kinetic_energy": "Ni 38%, N 25%"}, {"frequency_cm-1": 132, "symmetry": "Ag", "relative_intensity": null, "raman_active": true, "kinetic_energy": "Cl 88%"}, {"frequency_cm-1": 139, "symmetry": "Bu (⊥ b)", "relative_intensity": 2, "raman_active": false, "kinetic_energy": "N 39%, Cl 31%, H 21%"}, {"frequency_cm-1": 140, "symmetry": "Bg", "relative_intensity": null, "raman_active": true, "kinetic_energy": "N 43%, O 24%, H 22%", "motion": "shifts NH₄ groups"}, {"frequency_cm-1": 150, "symmetry": "Ag", "relative_intensity": null, "raman_active": true, "kinetic_energy": "O 70%, Cl 25%", "motion": "turns HCO₂ groups"}, {"frequency_cm-1": 158, "symmetry": "Bg", "relative_intensity": null, "raman_active": true, "kinetic_energy": "Cl 59%, N 23%"}, {"frequency_cm-1": 164, "symmetry": "Bu (⊥ b)", "relative_intensity": 2, "raman_active": false, "kinetic_energy": "N 33%, Cl 19%, Ni 17%"}, {"frequency_cm-1": 166, "symmetry": "Ag", "relative_intensity": null, "raman_active": true, "kinetic_energy": "Cl 81%"}, {"frequency_cm-1": 175, "symmetry": "Au (∥ b)", "relative_intensity": 3, "raman_active": false, "kinetic_energy": "Ni 33%, Cl 31%, O 17%"}, {"frequency_cm-1": 179, "symmetry": "Au (∥ b)", "relative_intensity": 0, "raman_active": false, "kinetic_energy": "Cl 60%, Ni 34%"}, {"frequency_cm-1": 183, "symmetry": "Bu (⊥ b)", "relative_intensity": 0, "raman_active": false, "kinetic_energy": "Ni 24%, Cl 24%, C 22%"}, {"frequency_cm-1": 192, "symmetry": "Ag", "relative_intensity": null, "raman_active": true, "kinetic_energy": "N 51%, Cl 20%, H 16%", "motion": "shifts NH₄ groups"}, {"frequency_cm-1": 196, "symmetry": "Au (∥ b)", "relative_intensity": 1, "raman_active": false, "kinetic_energy": "Ni 48%, O 29%"}, {"frequency_cm-1": 200, "symmetry": "Bg", "relative_intensity": null, "raman_active": true, "kinetic_energy": "Cl 64%"}, {"frequency_cm-1": 208, "symmetry": "Au (∥ b)", "relative_intensity": 3, "raman_active": false, "kinetic_energy": "N 46%, Ni 24%, H 16%", "motion": "shifts NH₄ groups"}, {"frequency_cm-1": 209, "symmetry": "Bg", "relative_intensity": null, "raman_active": true, "kinetic_energy": "Cl 55%, O 22%"}, {"frequency_cm-1": 217, "symmetry": "Bu (⊥ b)", "relative_intensity": 10, "raman_active": false, "kinetic_energy": "Ni 50%, Cl 45%"}, {"frequency_cm-1": 223, "symmetry": "Ag", "relative_intensity": null, "raman_active": true, "kinetic_energy": "Cl 60%, N 17%"}, {"frequency_cm-1": 241, "symmetry": "Au (∥ b)", "relative_intensity": 0, "raman_active": false, "kinetic_energy": "Cl 76%"}, {"frequency_cm-1": 245, "symmetry": "Bg", "relative_intensity": null, "raman_active": true, "kinetic_energy": "Cl 47%, H 21%, O 19%"}, {"frequency_cm-1": 246, "symmetry": "Bu (⊥ b)", "relative_intensity": 5, "raman_active": false, "kinetic_energy": "Ni 29%, O 20%, Cl 20%"}, {"frequency_cm-1": 249, "symmetry": "Bu (⊥ b)", "relative_intensity": 7, "raman_active": false, "kinetic_energy": "Cl 32%, Ni 26%, O 20%"}, {"frequency_cm-1": 260, "symmetry": "Au (∥ b)", "relative_intensity": 0, "raman_active": false, "kinetic_energy": "Cl 54%, Ni 45%"}, {"frequency_cm-1": 291, "symmetry": "Bu (⊥ b)", "relative_intensity": 3, "raman_active": false, "kinetic_energy": "H 52%"}, {"frequency_cm-1": 291, "symmetry": "Bg", "relative_intensity": null, "raman_active": true, "kinetic_energy": "H 50%, O 24%, N 17%"}, {"frequency_cm-1": 304, "symmetry": "Bg", "relative_intensity": null, "raman_active": true, "kinetic_energy": "H 56%, O 20%, C 17%", "motion": "turns HCO₂ groups"}, {"frequency_cm-1": 308, "symmetry": "Ag", "relative_intensity": null, "raman_active": true, "kinetic_energy": "O 46%, Cl 26%, C 22%", "motion": "shifts HCO₂ groups"}, {"frequency_cm-1": 320, "symmetry": "Bu (⊥ b)", "relative_intensity": 5, "raman_active": false, "kinetic_energy": "H 46%, O 33%"}, {"frequency_cm-1": 330, "symmetry": "Au (∥ b)", "relative_intensity": 2, "raman_active": false, "kinetic_energy": "H 54%, O 19%, Ni 18%"}, {"frequency_cm-1": 331, "symmetry": "Ag", "relative_intensity": null, "raman_active": true, "kinetic_energy": "H 83%", "motion": "turns NH₄ groups"}, {"frequency_cm-1": 345, "symmetry": "Bg", "relative_intensity": null, "raman_active": true, "kinetic_energy": "O 78%", "motion": "turns HCO₂ groups"}, {"frequency_cm-1": 349, "symmetry": "Au (∥ b)", "relative_intensity": 2, "raman_active": false, "kinetic_energy": "H 35%, O 28%, Ni 22%", "motion": "stretches Ni–O"}, {"frequency_cm-1": 371, "symmetry": "Bu (⊥ b)", "relative_intensity": 1, "raman_active": false, "kinetic_energy": "O 65%, Ni 18%", "motion": "turns HCO₂ groups"}, {"frequency_cm-1": 503, "symmetry": "Bu (⊥ b)", "relative_intensity": 0, "raman_active": false, "kinetic_energy": "H 88%", "motion": "turns NH₄ groups"}, {"frequency_cm-1": 504, "symmetry": "Bg", "relative_intensity": null, "raman_active": true, "kinetic_energy": "H 90%", "motion": "turns NH₄ groups"}, {"frequency_cm-1": 781, "symmetry": "Ag", "relative_intensity": null, "raman_active": true, "kinetic_energy": "O 77%, C 21%", "motion": "bends HCO₂ groups"}, {"frequency_cm-1": 787, "symmetry": "Au (∥ b)", "relative_intensity": 3, "raman_active": false, "kinetic_energy": "O 77%, C 21%", "motion": "bends HCO₂ groups"}, {"frequency_cm-1": 1044, "symmetry": "Bg", "relative_intensity": null, "raman_active": true, "kinetic_energy": "H 56%, C 38%", "motion": "bends HCO₂ groups"}, {"frequency_cm-1": 1044, "symmetry": "Bu (⊥ b)", "relative_intensity": 0, "raman_active": false, "kinetic_energy": "H 57%, C 38%", "motion": "bends HCO₂ groups"}, {"frequency_cm-1": 1373, "symmetry": "Ag", "relative_intensity": null, "raman_active": true, "kinetic_energy": "O 55%, C 39%", "motion": "stretches C–O symmetrically"}, {"frequency_cm-1": 1375, "symmetry": "Au (∥ b)", "relative_intensity": 8, "raman_active": false, "kinetic_energy": "O 56%, C 40%", "motion": "stretches C–O symmetrically"}, {"frequency_cm-1": 1418, "symmetry": "Bu (⊥ b)", "relative_intensity": 3, "raman_active": false, "kinetic_energy": "H 86%", "motion": "bends NH₄ groups"}, {"frequency_cm-1": 1427, "symmetry": "Bg", "relative_intensity": null, "raman_active": true, "kinetic_energy": "H 87%"}, {"frequency_cm-1": 1434, "symmetry": "Bu (⊥ b)", "relative_intensity": 11, "raman_active": false, "kinetic_energy": "H 84%", "motion": "bends HCO₂ groups"}, {"frequency_cm-1": 1443, "symmetry": "Bg", "relative_intensity": null, "raman_active": true, "kinetic_energy": "H 86%"}, {"frequency_cm-1": 1486, "symmetry": "Ag", "relative_intensity": null, "raman_active": true, "kinetic_energy": "H 86%", "motion": "bends NH₄ groups"}, {"frequency_cm-1": 1487, "symmetry": "Au (∥ b)", "relative_intensity": 13, "raman_active": false, "kinetic_energy": "H 87%", "motion": "bends NH₄ groups"}, {"frequency_cm-1": 1488, "symmetry": "Bu (⊥ b)", "relative_intensity": 14, "raman_active": false, "kinetic_energy": "H 86%", "motion": "bends NH₄ groups"}, {"frequency_cm-1": 1497, "symmetry": "Bg", "relative_intensity": null, "raman_active": true, "kinetic_energy": "H 87%", "motion": "bends NH₄ groups"}, {"frequency_cm-1": 1583, "symmetry": "Bu (⊥ b)", "relative_intensity": 79, "raman_active": false, "kinetic_energy": "C 66%, O 22%", "motion": "stretches C–O antisymmetrically"}, {"frequency_cm-1": 1596, "symmetry": "Bg", "relative_intensity": null, "raman_active": true, "kinetic_energy": "C 69%, O 24%", "motion": "stretches C–O antisymmetrically"}, {"frequency_cm-1": 1698, "symmetry": "Au (∥ b)", "relative_intensity": 0, "raman_active": false, "kinetic_energy": "H 100%", "motion": "bends NH₄ groups"}, {"frequency_cm-1": 1702, "symmetry": "Ag", "relative_intensity": null, "raman_active": true, "kinetic_energy": "H 100%", "motion": "bends NH₄ groups"}, {"frequency_cm-1": 1749, "symmetry": "Au (∥ b)", "relative_intensity": 0, "raman_active": false, "kinetic_energy": "H 100%", "motion": "bends NH₄ groups"}, {"frequency_cm-1": 1750, "symmetry": "Ag", "relative_intensity": null, "raman_active": true, "kinetic_energy": "H 100%", "motion": "bends NH₄ groups"}, {"frequency_cm-1": 3033, "symmetry": "Au (∥ b)", "relative_intensity": 0, "raman_active": false, "kinetic_energy": "H 92%", "motion": "stretches C–H"}, {"frequency_cm-1": 3033, "symmetry": "Ag", "relative_intensity": null, "raman_active": true, "kinetic_energy": "H 92%", "motion": "stretches C–H"}, {"frequency_cm-1": 3096, "symmetry": "Bu (⊥ b)", "relative_intensity": 100, "raman_active": false, "kinetic_energy": "H 90%", "motion": "stretches N–H antisymmetrically"}, {"frequency_cm-1": 3097, "symmetry": "Bg", "relative_intensity": null, "raman_active": true, "kinetic_energy": "H 90%", "motion": "stretches N–H antisymmetrically"}, {"frequency_cm-1": 3111, "symmetry": "Ag", "relative_intensity": null, "raman_active": true, "kinetic_energy": "H 96%", "motion": "stretches N–H"}, {"frequency_cm-1": 3120, "symmetry": "Au (∥ b)", "relative_intensity": 48, "raman_active": false, "kinetic_energy": "H 97%", "motion": "stretches N–H"}, {"frequency_cm-1": 3373, "symmetry": "Ag", "relative_intensity": null, "raman_active": true, "kinetic_energy": "H 95%", "motion": "stretches N–H"}, {"frequency_cm-1": 3374, "symmetry": "Au (∥ b)", "relative_intensity": 33, "raman_active": false, "kinetic_energy": "H 95%", "motion": "stretches N–H"}, {"frequency_cm-1": 3403, "symmetry": "Bg", "relative_intensity": null, "raman_active": true, "kinetic_energy": "H 92%", "motion": "stretches N–H antisymmetrically"}, {"frequency_cm-1": 3406, "symmetry": "Bu (⊥ b)", "relative_intensity": 37, "raman_active": false, "kinetic_energy": "H 92%", "motion": "stretches N–H antisymmetrically"}]}, "structure": {"cell": {"a": 7.483, "b": 11.311, "c": 6.734, "beta": 107.79}, "sites": [["N", "4e", 0, 0.3217, 0.25], ["H", "4e", 0, 0.6798, 0.25], ["H", "8f", 0.0171, 0.2688, 0.3805], ["H", "8f", 0.1139, 0.3756, 0.269], ["Ni", "4a", 0, 0, 0], ["C", "4e", 0, 0.7769, 0.25], ["O", "8f", 0.0099, 0.1736, 0.5863], ["Cl", "8f", 0.2328, 0.0431, 0.3285]], "relaxed_in": "r²SCAN+U+rVV10 (U = 2.4 eV on Ni)", "starting_structure": "a calculated one from the Materials Project"}, "ground_state": {"method": "r²SCAN+U+rVV10", "program": "dft", "energy_above_hull_meV_per_atom": 50, "magnetic_order": "ferromagnetic", "kind_of_order_is_decided_in_this_method": false}, "notes_on_the_results": {"notes": ["The Born charges, as means over directions and each element's atoms, are −0.81 for N, 0.44 for H, 1.90 for Ni, 1.56 for C, −1.43 for O and −1.01 for Cl. A line's dipole needn't follow from the mean Born charges, since their principal values run from −1.05 to −0.50 for N, from −0.09 to 1.29 for H, from 1.56 to 2.47 for Ni, from 0.21 to 3.35 for C, from −2.60 to −0.49 for O and from −1.27 to −0.66 for Cl.", "The lowest vibration at Γ, at 17 cm⁻¹, is too near zero to tell whether the crystal would distort.", "The remaining notes are on the crystal's structure and ground state.", "The magnetic order is undecided, since the lowest states are too close to rank with confidence.", "The gap depends on the order: in r²SCAN+U+rVV10 and on the same k-points, another state, with opposed spins and no net moment, has a gap that is 0.24 eV wider."]}, "run_times": {"this_property": ["r²SCAN+U+rVV10 finite-difference Γ-point phonons with their ground state (24 atoms, 36 k-points, spin-polarised): 4.9 min on 16 vCPUs (AMD EPYC).", "r²SCAN+U+rVV10 single point with Berry-phase polarisation, 37 runs (24 atoms, 4×4×4 k-mesh, spin-polarised): 12 to 23 s each on 16 vCPUs (AMD EPYC), summing to 11 min.", "HSE06 single point (24 atoms, 12 k-points, spin-polarised): 19 s on 16 vCPUs (AMD EPYC).", "HSE06 DFPT permittivity and Born charges with their ground state (24 atoms, 12 k-points, further k-points of its own for the field's response, spin-polarised): 4.0 min on 16 vCPUs (AMD EPYC).", "Together these used 5.5 vCPU-hours."]}}